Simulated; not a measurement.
{"formula": "C2H2O4", "space_group": "P2_1/c", "property": "relaxed structure and formation energy", "method": {"name": "r²SCAN+rVV10", "program": "dft", "known_error": "On molecular and organic crystals with hydrogen in our tests, none with a Hubbard U, it put 14 formation energies 0.1 eV per atom below their measured enthalpies, and made volumes 5% too small, on average. Its competing phases and elements may have used any of our builds. Put on one zero, their energies agreed within 0.13 meV per atom in nine of ten, but about one magnetic run in fifty ended in another state."}, "notes": ["A learned potential took the relaxation's first steps, and DFT finished it. No distortion of lower symmetry was looked for, except any that an order of spins or orbitals brings, so the crystal may be unstable against one.", "The hull is built from a list of measured and predicted phases of these elements, in the same method. Most of those were relaxed by a learned potential and then loosely by DFT, which in a few left the potential's cell as it was.", "The formation energy leaves out zero-point energy, which matters with so much hydrogen.", "The cohesive energy is relative to free atoms, and not to free molecules.", "A label such as O1 counts that element's sites, in the structure's order.", "The formation energy is relative to graphite, H₂ molecules and O₂ molecules.", "Our list of phases has no other structure of this formula, so none was compared.", "In a crystal of molecules, the gap in r²SCAN+rVV10 was typically 35 to 45% narrower than by G₀W₀ in our tests."], "values": {"formation_energy_eV_per_atom": -1.085, "energy_above_hull_meV_per_atom": 93, "cohesive_energy_eV_per_atom": 5.02, "band_gap_eV": 3.66, "gap_is_direct": false, "least_direct_gap_eV": 3.88, "density_g_per_cm3": 2.09, "volume_Å3_per_atom": 8.94, "magnetic_order": "none", "dimensions_of_bonding": 0, "is_polar": false, "nearest_neighbours_Å": {"H–O": 1.01, "C–O": 1.22}, "neighbours": {"C": "2 O at 1.22 and 1.30 Å (126° apart) and 1 C at 1.53 Å", "H": "1 O at 1.01 Å, facing 1 O at 1.59 Å (O–H···O 177°)", "O1": "1 C at 1.22 Å", "O2": "1 H at 1.01 Å and 1 C at 1.30 Å"}, "lowest_mixture_of_other_formulas": [{"formula": "CO2", "space_group": "Pa-3", "share_of_atoms": 0.562, "formation_energy_eV_per_atom": -1.384, "structure_is_from": "the Materials Project"}, {"formula": "H2O", "space_group": "R-3", "share_of_atoms": 0.375, "formation_energy_eV_per_atom": -1.067, "structure_is_from": "the Materials Project"}, {"formula": "C", "share_of_atoms": 0.062}], "energy_above_that_mixture_meV_per_atom": 93}, "measured": ["Measured at 298 K: a = 5.327 Å, b = 6.013 Å, c = 5.446 Å and β = 115.80° (Bhattacharya et al., Crystal Growth & Design, 2013; COD 4507991). The relaxed volume is 8.9% smaller. In the measured cell, the relaxed fractional coordinates put every atom but H within 0.06 Å of its measured place, and every H within 0.13 Å. A measured place of H is often rough, above all where it was found with X-rays, which hardly see H and put it too near the atom that it is bonded to.", "The measured enthalpy of formation is −1.072 eV per atom, at 298 K, by solution calorimetry, taken here to be of the form with space group P2_1/c (Brown and Taylor, Bureau of Mines Report of Investigations 7450, 1970).", "The measured lattice energy is 94.6 ± 7.8 kJ/mol (assessed by Shi et al., arXiv:2603.02180, 2026).", "The measured enthalpy of sublimation is 93.3 kJ/mol, for a mole of oxalic acid molecules, at 318 K (quoted by Della Pia et al., arXiv:2402.13059, 2024).", "A measured enthalpy of formation is usually for about 298 K, and from the elements in their standard states. It includes zero-point motion and the heat that the compound and its elements take up from 0 K, which a calculated formation energy leaves out.", "Measured: formation enthalpy -827.5 kJ/mol (powder, 298.15 K, solution calorimetry).", "Measured: formation enthalpy -827.5 kJ/mol, or -1.072 eV/atom (powder, 298.15 K, solution calorimetry).", "Measured: volume 9.65 Å³/atom (192 K, diffraction).", "Measured: volume 9.81 Å³/atom (298 K, diffraction).", "Measured: volume 9.77 Å³/atom (264 K, diffraction)."], "structure": {"cell": {"a": 5.262, "b": 5.755, "c": 5.3, "beta": 117.01}, "sites": [["C", "4e", 0.1446, 0.0025, -0.0015], ["H", "4e", 0.4731, 0.1034, 0.8019], ["O", "4e", 0.177, 0.1081, 0.815], ["O", "4e", 0.3397, 0.6109, 0.7087]], "relaxed_in": "r²SCAN+rVV10", "before_relaxation": {"source": "a measured one from the Crystallography Open Database", "space_group": "P2_1/c", "cell": {"a": 5.327, "b": 6.013, "c": 5.446, "beta": 115.8}, "sites": [["C", "4e", 0.1445, 0.0029, 0.0001], ["H", "4e", 0.497, 0.095, 0.812], ["O", "4e", 0.1783, 0.1041, 0.8226], ["O", "4e", 0.3309, 0.605, 0.7014]]}}, "notes_on_the_results": {"notes": ["Its volume ends 9% smaller than in the measured structure from which it began. The calculation leaves out thermal and zero-point expansion.", "The strongest bonds, judged by their lengths, form separate C₂H₂O₄ groups, and the shortest contact between those is H–O at 1.59 Å. Between atoms other than H it is O–O at 2.60 Å.", "No moments survive from a start with parallel spins.", "The band gap is indirect, from the zone-boundary point k = (0.5, 0, 0) to a point near k = (0.07, 0, 0.24). The least direct gap lies at the zone-boundary point k = (0.5, 0, 0). Here k is in the reciprocal axes of the conventional cell."]}, "run_times": {"relaxation_and_ground_state": ["r²SCAN+rVV10 single point (16 atoms, 60 k-points, spin-polarised): 15 s on 4 vCPUs (Intel Xeon).", "r²SCAN+rVV10 relaxation, 3 runs (16 atoms): from 3 s (60 k-points, 2 steps) to 10 s (60 k-points, 13 steps) on 16 vCPUs, summing to 19 s.", "r²SCAN+rVV10 single point with band energies (16 atoms, 60 k-points, bands at 121 k-points): 6 s on 16 vCPUs (Intel Xeon).", "r²SCAN+rVV10 single point with band energies (16 atoms, 60 k-points, bands at 21 k-points): 4 s on 4 vCPUs (AMD EPYC).", "Together these used 7.9 vCPU-minutes."]}}